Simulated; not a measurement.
{"material": "amorphous Ni₅₀W₂₄Ir₁₄B₁₂", "nominal_atomic_percent": {"B": 12.0, "Ir": 14.0, "Ni": 50.0, "W": 24.0}, "how_its_cells_were_made": "The learned potential PET-MAD-S 1.6 cooled 6 melts of about 100 atoms (starting temperature 4400 to 4500 K) at 120 K/ps, with its pressure corrected to DFT's, to 45% of their starting temperature, and then to 300 K in a few ps. VASP, in r²SCAN at one k-point, without spin, then relaxed each glass's atoms and volume at 0 K. So fast a quench leaves more disorder than a real glass has, and the composition may really crystallise or unmix.", "cell": "Number 2 of 6. One cell's values scatter about the glass's.", "atoms_in_the_cell": {"B": 12, "Ir": 14, "Ni": 50, "W": 24}, "structure": {"method": "A learned potential's quench, relaxed in r²SCAN by VASP.", "cubic_cell_side_angstrom": 10.596, "positions_angstrom": {"B": [[5.58, 0.56, 6.34], [10.54, 4.1, 1.69], [3.45, 0.9, 3.25], [5.05, 4.43, 2.79], [2.05, 7.3, 4.31], [9.67, 9.15, 0.72], [1.31, 1.43, 10.31], [6.25, 1.67, 1.31], [2.88, 10.09, 2.29], [6.92, 8.14, 5.23], [5.59, 9.21, 8.94], [4.25, 7.99, 2.12]], "Ir": [[1.2, 1.11, 8.17], [0.29, 6.71, 3.36], [9.0, 9.21, 5.56], [1.45, 7.57, 9.07], [9.12, 0.21, 7.73], [3.75, 4.07, 0.99], [1.84, 5.19, 4.98], [0.17, 1.56, 5.79], [4.25, 3.88, 4.7], [5.94, 10.52, 0.18], [5.08, 5.42, 9.82], [3.87, 1.5, 7.14], [7.43, 5.75, 0.13], [0.95, 10.38, 1.08]], "Ni": [[4.57, 3.67, 8.16], [8.72, 3.37, 2.52], [2.9, 2.49, 9.36], [5.95, 5.57, 7.37], [0.53, 3.57, 8.79], [4.95, 1.29, 4.63], [5.21, 2.44, 10.21], [7.63, 9.76, 3.45], [5.33, 8.04, 0.34], [6.94, 3.86, 8.83], [3.7, 5.48, 6.73], [1.19, 5.65, 7.53], [10.58, 1.99, 1.79], [9.4, 5.89, 1.61], [2.4, 2.8, 2.75], [9.93, 1.35, 9.98], [2.7, 4.94, 9.19], [1.66, 5.03, 2.19], [5.86, 9.72, 5.04], [9.36, 0.95, 3.73], [7.99, 4.69, 6.48], [6.43, 5.88, 4.9], [7.6, 1.9, 10.35], [6.47, 3.7, 1.27], [9.31, 7.39, 10.2], [7.79, 7.01, 6.53], [4.53, 9.57, 7.13], [2.31, 10.49, 5.98], [4.85, 2.41, 2.57], [5.16, 7.52, 6.08], [8.97, 5.07, 4.31], [1.42, 3.28, 0.48], [2.59, 9.64, 8.36], [10.59, 9.56, 9.51], [0.89, 8.87, 4.67], [6.67, 3.69, 3.9], [10.39, 4.12, 6.38], [9.3, 8.06, 7.96], [2.3, 8.08, 2.47], [3.04, 6.63, 0.44], [5.93, 7.91, 3.4], [7.18, 5.65, 2.64], [9.92, 9.19, 2.77], [7.04, 1.51, 3.2], [8.66, 2.89, 5.1], [0.62, 7.82, 0.94], [2.59, 2.01, 4.94], [4.15, 0.4, 9.27], [6.95, 9.35, 7.18], [5.08, 6.13, 1.76]], "W": [[2.16, 3.39, 6.94], [9.07, 3.81, 10.55], [5.28, 10.24, 2.54], [7.99, 9.64, 9.66], [2.54, 7.66, 6.44], [8.89, 2.7, 7.83], [3.32, 1.28, 0.92], [4.05, 6.39, 4.07], [0.28, 3.38, 3.94], [0.62, 5.55, 10.45], [4.07, 7.37, 8.61], [10.28, 6.71, 5.92], [7.66, 0.88, 5.67], [6.93, 7.32, 8.84], [8.47, 7.37, 3.79], [1.23, 0.47, 3.58], [7.7, 8.17, 1.36], [3.11, 9.14, 0.16], [8.55, 0.44, 1.49], [3.58, 9.15, 4.34], [9.3, 5.47, 8.46], [6.44, 1.22, 8.26], [6.12, 3.06, 6.31], [0.54, 9.3, 7.06]]}}, "density": {"method": "The volume that VASP's r²SCAN gave after the learned potential's quench.", "known_error": "Against 31 measured amorphous metals it was 3% high on average, and its root-mean-square error in a change was 9%.", "g_per_cm3": 14.2}, "resistivity": {"method": "Calculated by the Kubo–Greenwood formula, in r²SCAN without spin, by our plane-wave PAW DFT code, at 500 eV on a shifted 3×3×3 mesh. The formula's delta function is broadened to a half-width of 0.1 eV at 1/e of its height. The conductivity is averaged over the axes. The structure is VASP's relaxed one, with no thermal motion, so the temperature enters only by the Fermi function. Spin–orbit coupling, localisation beyond the cell, and a real sample's impurities, voids and surfaces are left out.", "known_error": "It narrowly missed our bar on 93 measured amorphous metals with under 40% of Mn, Fe and Co. It was about 10% low on average, and the root-mean-square error of the logarithm was 26% (32% among films), against 53% for one constant. By a split made afterwards, the 71 that are based on transition metals give 21% against 28%, with 83% of clearly different pairs in the right order, where our bar is 85%. All ten that measure over 300 µΩ cm came out at 0.4 to 0.7 of that. Only one of the 93 held nitrogen, and none was a boride or phosphide of an early transition metal.", "at_300_k_microohm_cm": 140.0, "at_other_broadenings_microohm_cm": {"0.05 eV": 140.0, "0.2 eV": 134.0, "0.4 eV": 135.0}, "notes_on_the_results": {"cautions": ["Among the checked alloys that were calculated at 100 to 200 µΩ cm, one constant did as well as this method (22%), so a small difference from another such alloy may not be real."]}}, "density_of_states": {"method": "Our sums over the same levels, in r²SCAN without spin, by our plane-wave PAW DFT code, each broadened by exp(−x²/s²) with s = 0.15 eV, and counting both spins.", "known_error": "It wasn't checked against measurements. A measured Sommerfeld coefficient is larger than the bare one, by the electrons' coupling to vibrations and spins.", "at_the_fermi_level_per_ev_and_atom": 0.78}, "run_times": ["r²SCAN ground state and Kubo–Greenwood sums in our DFT code (100 atoms): 209 s on 16 vCPUs (AMD EPYC)."]}